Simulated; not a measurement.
{"material": "amorphous Nd₀.₈Ti₀.₂O₁.₆ on Si", "family": "amorphous insulators on silicon, germanium and other cubic channels", "design": {"channel": "Si", "host": "Nd", "guest": "Ti", "share": 0.2, "nitrogen": 0}, "what": "one periodic stack of amorphous Nd₀.₈Ti₀.₂O₁.₆ and Si(001), with two interfaces", "formula": "Nd32Ti8O80Si88", "method": "A stack is periodic, with two abrupt interfaces on Si(001), and has no native oxide, interlayer, hydrogen or fixed charge. The insulator has just enough extra anions to take the electrons of the faces' cut bonds. The insulator was melted and quenched between the faces by the learned potential PET-MAD, with every mass set to 25 u, under restraints that keep the channel whole, its back bonds free of anions, the anions apart and the film unpolarised. Then r²SCAN relaxed it for up to about eight steps at one k-point, with the channel's inner planes held, and lined up the two sides by the potentials at their atoms. The insulator's edges are medians over 6 cells of the glass alone, which PET-MAD quenched and r²SCAN relaxed. They are from PBE0 with 1/ε∞ of exact exchange, in one snapshot of PET-MAD's zero-point and 300 K vibrations. The channel's edges are HSE06's at r²SCAN's lattice, with the valence edge raised as spin–orbit coupling raises r²SCAN's. The code is our DFT code, but for the channel's lattice and spin–orbit shift and the glass's ε∞, which are VASP's.", "check_against_measurements": {"summary": "This method failed its check, against internal photoemission from one group on 12 channels and photoemission from seven groups on silicon. Between channels, a change in the insulator's conduction edge over the channel's valence edge was 0.68 eV off (root mean square), where 0.5 was allowed and predicting no change gives 0.70. A change of insulator was 0.69 eV off for electrons, against 0.64, and 0.87 for holes, against 0.92. Without silica, both were about twice as far off as predicting no change. Against internal photoemission, the conduction edges of insulators other than silica lay 0.5 eV too low on silicon, on average, and 0.5 eV too high on germanium. Barriers for holes were 0.7 eV too high on average, and Al₂O₃'s and HfO₂'s on silicon 0.9 to 2.3 eV too high. Nine of the alloy channels weren't compared, SiGe among them. The channel's gap, which the barrier for electrons subtracts, is unchecked, as are the density, the permittivity and the bonds.", "properties": {}}, "known_limit": "Where our DFT code holds a lanthanide's 4f shell in the core, it uses pslibrary's PAW files with an added f projector. That projector was set by agreement with VASP, so a repeat in VASP isn't wholly independent.", "caveats": ["The potential feels no long-range field, and it sets where the ions near the interface end up, and so the interface's dipole. Melting eight pairs again in r²SCAN moved their mean barriers by up to 0.7 eV, and the standard errors leave that out.", "A stack has a gap if r²SCAN gives it over 0.3 eV at its one k-point. The others are averaged in, and the mean is unsound if they are the majority.", "The learned potential treated Nd as La. DFT has Nd with its 4f shell in the core, so the edges leave out any 4f levels.", "By our own rule, a cell is partly crystallised if its cations' strongest Bragg peak is over half a perfect crystal's. Glassy ones have 0.15 to 0.4 of it, and some lie between.", "The hybrid's gaps of these glasses can miss those of real films by about 2 eV either way. Silica's is 9.9 eV against a measured 8.9 (Afanas'ev and Stesmans, 2000)."], "this_stack": {"electron_barrier_ev": 1.835, "hole_barrier_ev": 2.209, "r2scan_gap_at_one_k_point_ev": 0.923}, "mean_of_all_stacks": {"electron_barrier_ev": 1.681, "hole_barrier_ev": 2.363, "percent_with_a_gap": 100.0}, "partly_crystallised": false, "strongest_bragg_peak_of_the_cations": 0.191, "mean_atom_of_the_channel_faces": {"bonds_to_insulator_anions": 2.0, "bonds_to_insulator_cations": 0.0, "bonds_along_the_face": 0.0, "share_with_under_four_bonds": 0.0}, "largest_force_left_ev_angstrom": 0.584, "quench_ps": 13.8, "structure_from_learned_potential": {"lattice_angstrom": [[10.88, 0.0, 0.0], [0.0, 10.88, 0.0], [0.0, 0.0, 31.986]], "sites_fractional": [["Si", 0.0329, 0.0174, 0.4346], ["Si", 0.2459, 0.2191, 0.4293], ["Si", 0.0311, 0.5053, 0.4226], ["Si", 0.2273, 0.736, 0.4212], ["Si", 0.5253, 0.0218, 0.4277], ["Si", 0.732, 0.2349, 0.4289], ["Si", 0.5272, 0.5169, 0.427], ["Si", 0.7387, 0.7301, 0.4258], ["Si", 0.1384, 0.362, 0.3835], ["Si", 0.3801, 0.1184, 0.3835], ["Si", 0.1204, 0.881, 0.3827], ["Si", 0.3807, 0.625, 0.3848], ["Si", 0.628, 0.373, 0.3835], ["Si", 0.8817, 0.1224, 0.3901], ["Si", 0.6326, 0.8783, 0.3854], ["Si", 0.8794, 0.6187, 0.3838], ["Si", 0.9989, 0.2474, 0.3425], ["Si", 0.2516, 0.9994, 0.3402], ["Si", 0.998, 0.7509, 0.3405], ["Si", 0.2542, 0.4991, 0.3411], ["Si", 0.4985, 0.2508, 0.3408], ["Si", 0.7571, 0.0028, 0.3425], ["Si", 0.5033, 0.754, 0.3418], ["Si", 0.7513, 0.4985, 0.3405], ["Si", 0.125, 0.125, 0.2976], ["Si", 0.375, 0.375, 0.2976], ["Si", 0.125, 0.625, 0.2976], ["Si", 0.375, 0.875, 0.2976], ["Si", 0.625, 0.125, 0.2976], ["Si", 0.875, 0.375, 0.2976], ["Si", 0.625, 0.625, 0.2976], ["Si", 0.875, 0.875, 0.2976], ["Si", 0.0, 0.0, 0.2551], ["Si", 0.25, 0.25, 0.2551], ["Si", 0.0, 0.5, 0.2551], ["Si", 0.25, 0.75, 0.2551], ["Si", 0.5, 0.0, 0.2551], ["Si", 0.75, 0.25, 0.2551], ["Si", 0.5, 0.5, 0.2551], ["Si", 0.75, 0.75, 0.2551], ["Si", 0.125, 0.375, 0.2126], ["Si", 0.375, 0.125, 0.2126], ["Si", 0.125, 0.875, 0.2126], ["Si", 0.375, 0.625, 0.2126], ["Si", 0.625, 0.375, 0.2126], ["Si", 0.875, 0.125, 0.2126], ["Si", 0.625, 0.875, 0.2126], ["Si", 0.875, 0.625, 0.2126], ["Si", 0.0, 0.25, 0.1701], ["Si", 0.25, 0.0, 0.1701], ["Si", 0.0, 0.75, 0.1701], ["Si", 0.25, 0.5, 0.1701], ["Si", 0.5, 0.25, 0.1701], ["Si", 0.75, 0.0, 0.1701], ["Si", 0.5, 0.75, 0.1701], ["Si", 0.75, 0.5, 0.1701], ["Si", 0.125, 0.125, 0.1276], ["Si", 0.375, 0.375, 0.1276], ["Si", 0.125, 0.625, 0.1276], ["Si", 0.375, 0.875, 0.1276], ["Si", 0.625, 0.125, 0.1276], ["Si", 0.875, 0.375, 0.1276], ["Si", 0.625, 0.625, 0.1276], ["Si", 0.875, 0.875, 0.1276], ["Si", 0.9979, 0.002, 0.0845], ["Si", 0.249, 0.2515, 0.0838], ["Si", 0.999, 0.5004, 0.0854], ["Si", 0.2508, 0.7502, 0.0848], ["Si", 0.499, 0.0018, 0.0859], ["Si", 0.7505, 0.2471, 0.0859], ["Si", 0.4977, 0.5014, 0.0841], ["Si", 0.7464, 0.7528, 0.0841], ["Si", 0.1232, 0.3784, 0.0413], ["Si", 0.3768, 0.1247, 0.0425], ["Si", 0.1272, 0.8806, 0.0431], ["Si", 0.3747, 0.6269, 0.0402], ["Si", 0.6198, 0.3664, 0.0448], ["Si", 0.8719, 0.1243, 0.041], ["Si", 0.6195, 0.8802, 0.0415], ["Si", 0.8684, 0.6213, 0.0429], ["Si", 0.977, 0.2719, 0.0003], ["Si", 0.2712, 0.9872, 0.9995], ["Si", 0.0158, 0.7338, 0.0058], ["Si", 0.2259, 0.5259, 0.9986], ["Si", 0.5142, 0.232, 0.9987], ["Si", 0.7219, 0.0245, 0.9985], ["Si", 0.4743, 0.7777, 0.9989], ["Si", 0.7606, 0.4675, 0.0036], ["O", 0.8467, 0.0557, 0.7371], ["O", 0.2335, 0.1685, 0.5996], ["O", 0.9367, 0.4077, 0.6019], ["Nd", 0.2675, 0.4745, 0.496], ["Nd", 0.8269, 0.2302, 0.7972], ["Nd", 0.2813, 0.4905, 0.7028], ["O", 0.0502, 0.2177, 0.794], ["O", 0.8722, 0.616, 0.6526], ["Nd", 0.4285, 0.7375, 0.8857], ["O", 0.5827, 0.1107, 0.5679], ["O", 0.3497, 0.7132, 0.7234], ["O", 0.7322, 0.7622, 0.8003], ["Nd", 0.0241, 0.6091, 0.6005], ["Nd", 0.2155, 0.4245, 0.8193], ["O", 0.2241, 0.6565, 0.6445], ["O", 0.3063, 0.4144, 0.6319], ["O", 0.7622, 0.2958, 0.4742], ["Nd", 0.7813, 0.0412, 0.5867], ["O", 0.9424, 0.6088, 0.8341], ["O", 0.962, 0.7851, 0.9616], ["O", 0.0353, 0.221, 0.9573], ["O", 0.0344, 0.801, 0.5586], ["O", 0.4498, 0.1465, 0.7899], ["O", 0.1229, 0.6366, 0.9887], ["Nd", 0.7339, 0.4246, 0.6247], ["O", 0.3143, 0.2739, 0.4698], ["O", 0.6621, 0.3534, 0.7773], ["Nd", 0.6023, 0.3999, 0.9036], ["Nd", 0.1058, 0.0385, 0.8305], ["Nd", 0.2168, 0.7437, 0.7807], ["O", 0.8479, 0.8067, 0.7198], ["O", 0.0025, 0.954, 0.4793], ["O", 0.5341, 0.9087, 0.8692], ["Ti", 0.9211, 0.4731, 0.8708], ["O", 0.6296, 0.6271, 0.4386], ["O", 0.4442, 0.3984, 0.8427], ["Nd", 0.0194, 0.2322, 0.6311], ["Nd", 0.1072, 0.0009, 0.5568], ["Nd", 0.5069, 0.932, 0.7968], ["O", 0.1104, 0.7614, 0.7132], ["O", 0.6221, 0.1318, 0.9836], ["O", 0.4662, 0.4803, 0.7443], ["Nd", 0.9398, 0.5862, 0.7206], ["Ti", 0.0648, 0.2973, 0.7356], ["Nd", 0.5882, 0.5808, 0.8031], ["O", 0.1256, 0.8736, 0.8895], ["O", 0.0793, 0.1564, 0.7044], ["O", 0.2419, 0.6277, 0.8549], ["O", 0.0143, 0.4656, 0.4712], ["O", 0.2413, 0.9505, 0.6771], ["O", 0.8927, 0.5885, 0.5394], ["O", 0.1361, 0.1247, 0.4455], ["O", 0.6306, 0.9154, 0.735], ["Ti", 0.6176, 0.427, 0.7288], ["Ti", 0.441, 0.2292, 0.8384], ["O", 0.2358, 0.3147, 0.7482], ["O", 0.8015, 0.1928, 0.636], ["Nd", 0.411, 0.6105, 0.6011], ["O", 0.9119, 0.3673, 0.7491], ["O", 0.4313, 0.8016, 0.6458], ["O", 0.6352, 0.3311, 0.6838], ["O", 0.2402, 0.7874, 0.4682], ["Ti", 0.2758, 0.3269, 0.5853], ["Ti", 0.7832, 0.9143, 0.759], ["O", 0.6723, 0.9512, 0.6415], ["Nd", 0.6706, 0.1167, 0.6899], ["Ti", 0.872, 0.7657, 0.8299], ["Nd", 0.7114, 0.0253, 0.8812], ["Nd", 0.4002, 0.8192, 0.5146], ["O", 0.9929, 0.005, 0.6233], ["O", 0.9025, 0.5656, 0.916], ["O", 0.5339, 0.7342, 0.9551], ["O", 0.4943, 0.4741, 0.4747], ["O", 0.6922, 0.3953, 0.5522], ["Nd", 0.4265, 0.0122, 0.6178], ["Ti", 0.2815, 0.7838, 0.6778], ["O", 0.2831, 0.2046, 0.8613], ["O", 0.4428, 0.7295, 0.8122], ["O", 0.1496, 0.3933, 0.555], ["O", 0.7925, 0.3701, 0.862], ["O", 0.4597, 0.1098, 0.6826], ["Nd", 0.0138, 0.9401, 0.6907], ["O", 0.0746, 0.4115, 0.6908], ["O", 0.3641, 0.8747, 0.9846], ["O", 0.472, 0.9721, 0.471], ["O", 0.5691, 0.1973, 0.873], ["O", 0.2552, 0.4824, 0.9511], ["O", 0.1512, 0.5452, 0.766], ["O", 0.2646, 0.9585, 0.7845], ["O", 0.8312, 0.8218, 0.8815], ["Nd", 0.2344, 0.2717, 0.9308], ["O", 0.4539, 0.2927, 0.9571], ["O", 0.7906, 0.7578, 0.4726], ["O", 0.7731, 0.9642, 0.9552], ["O", 0.9352, 0.0789, 0.8754], ["O", 0.5929, 0.5804, 0.6391], ["Nd", 0.3037, 0.1111, 0.7279], ["O", 0.8679, 0.3706, 0.9891], ["Nd", 0.6557, 0.7498, 0.6749], ["Nd", 0.007, 0.9927, 0.9352], ["Nd", 0.6837, 0.5894, 0.5164], ["O", 0.3086, 0.9305, 0.5646], ["O", 0.5994, 0.6033, 0.8787], ["Nd", 0.9982, 0.7336, 0.4941], ["O", 0.5519, 0.7038, 0.5509], ["O", 0.9502, 0.1638, 0.5586], ["O", 0.291, 0.6298, 0.5406], ["O", 0.4032, 0.3679, 0.5515], ["O", 0.2205, 0.0586, 0.9587], ["O", 0.076, 0.4132, 0.877], ["O", 0.9692, 0.8698, 0.8007], ["Nd", 0.5543, 0.2545, 0.5156], ["Nd", 0.1047, 0.6657, 0.9064], ["O", 0.62, 0.1359, 0.4425], ["Nd", 0.7497, 0.7124, 0.9383], ["Nd", 0.9196, 0.356, 0.5278], ["O", 0.6884, 0.5115, 0.9619], ["O", 0.1318, 0.6191, 0.4326], ["O", 0.7058, 0.5719, 0.7306], ["O", 0.7212, 0.0168, 0.8089]]}, "structure_after_r2scan": {"lattice_angstrom": [[10.88, 0.0, 0.0], [0.0, 10.88, 0.0], [0.0, 0.0, 31.986]], "sites_fractional": [["Si", 0.0318, 0.0212, 0.4325], ["Si", 0.2451, 0.2256, 0.4273], ["Si", 0.0315, 0.5044, 0.4253], ["Si", 0.2218, 0.7388, 0.4227], ["Si", 0.5259, 0.0193, 0.4282], ["Si", 0.7269, 0.2368, 0.4318], ["Si", 0.5239, 0.5208, 0.4288], ["Si", 0.742, 0.7278, 0.4249], ["Si", 0.1363, 0.3661, 0.3828], ["Si", 0.3808, 0.1181, 0.3838], ["Si", 0.1189, 0.8811, 0.3818], ["Si", 0.3783, 0.629, 0.3863], ["Si", 0.6242, 0.3738, 0.3853], ["Si", 0.8784, 0.1268, 0.3908], ["Si", 0.6354, 0.8789, 0.3853], ["Si", 0.8805, 0.6147, 0.384], ["Si", 0.9978, 0.2488, 0.3423], ["Si", 0.2522, 0.9996, 0.3401], ["Si", 0.9972, 0.7491, 0.3404], ["Si", 0.2547, 0.5014, 0.3412], ["Si", 0.4988, 0.2504, 0.3411], ["Si", 0.7578, 0.0043, 0.3423], ["Si", 0.5035, 0.7545, 0.3421], ["Si", 0.7495, 0.4965, 0.3409], ["Si", 0.125, 0.125, 0.2976], ["Si", 0.375, 0.375, 0.2976], ["Si", 0.125, 0.625, 0.2976], ["Si", 0.375, 0.875, 0.2976], ["Si", 0.625, 0.125, 0.2976], ["Si", 0.875, 0.375, 0.2976], ["Si", 0.625, 0.625, 0.2976], ["Si", 0.875, 0.875, 0.2976], ["Si", 0.0, 0.0, 0.2551], ["Si", 0.25, 0.25, 0.2551], ["Si", 0.0, 0.5, 0.2551], ["Si", 0.25, 0.75, 0.2551], ["Si", 0.5, 0.0, 0.2551], ["Si", 0.75, 0.25, 0.2551], ["Si", 0.5, 0.5, 0.2551], ["Si", 0.75, 0.75, 0.2551], ["Si", 0.125, 0.375, 0.2126], ["Si", 0.375, 0.125, 0.2126], ["Si", 0.125, 0.875, 0.2126], ["Si", 0.375, 0.625, 0.2126], ["Si", 0.625, 0.375, 0.2126], ["Si", 0.875, 0.125, 0.2126], ["Si", 0.625, 0.875, 0.2126], ["Si", 0.875, 0.625, 0.2126], ["Si", 0.0, 0.25, 0.1701], ["Si", 0.25, 0.0, 0.1701], ["Si", 0.0, 0.75, 0.1701], ["Si", 0.25, 0.5, 0.1701], ["Si", 0.5, 0.25, 0.1701], ["Si", 0.75, 0.0, 0.1701], ["Si", 0.5, 0.75, 0.1701], ["Si", 0.75, 0.5, 0.1701], ["Si", 0.125, 0.125, 0.1276], ["Si", 0.375, 0.375, 0.1276], ["Si", 0.125, 0.625, 0.1276], ["Si", 0.375, 0.875, 0.1276], ["Si", 0.625, 0.125, 0.1276], ["Si", 0.875, 0.375, 0.1276], ["Si", 0.625, 0.625, 0.1276], ["Si", 0.875, 0.875, 0.1276], ["Si", 0.9984, 0.0015, 0.084], ["Si", 0.2499, 0.2509, 0.0833], ["Si", 0.9983, 0.5006, 0.0854], ["Si", 0.2519, 0.7489, 0.0842], ["Si", 0.4982, 0.0026, 0.0849], ["Si", 0.7505, 0.2481, 0.0851], ["Si", 0.4985, 0.5008, 0.0831], ["Si", 0.7473, 0.752, 0.0836], ["Si", 0.1219, 0.3784, 0.0416], ["Si", 0.3767, 0.126, 0.0399], ["Si", 0.1276, 0.879, 0.0423], ["Si", 0.374, 0.6248, 0.0384], ["Si", 0.6242, 0.3702, 0.0425], ["Si", 0.8736, 0.1255, 0.0402], ["Si", 0.6203, 0.8794, 0.0409], ["Si", 0.8702, 0.6211, 0.0417], ["Si", 0.9809, 0.2718, 0.9986], ["Si", 0.2702, 0.9821, 0.9975], ["Si", 0.0163, 0.7338, 0.0039], ["Si", 0.2217, 0.5224, 0.9972], ["Si", 0.5211, 0.2337, 0.9968], ["Si", 0.7235, 0.0243, 0.9981], ["Si", 0.4761, 0.7764, 0.9977], ["Si", 0.7671, 0.4693, 0.9997], ["O", 0.8244, 0.0841, 0.7359], ["O", 0.2021, 0.2005, 0.6077], ["O", 0.9244, 0.4331, 0.6054], ["Nd", 0.261, 0.4775, 0.5009], ["Nd", 0.8166, 0.2383, 0.7992], ["Nd", 0.2656, 0.5084, 0.7058], ["O", 0.0272, 0.1994, 0.7906], ["O", 0.8521, 0.6445, 0.6563], ["Nd", 0.432, 0.7527, 0.8851], ["O", 0.5724, 0.1355, 0.5703], ["O", 0.3339, 0.717, 0.7208], ["O", 0.7047, 0.7896, 0.7982], ["Nd", 0.0018, 0.6358, 0.6045], ["Nd", 0.2325, 0.4539, 0.8223], ["O", 0.197, 0.6795, 0.644], ["O", 0.3037, 0.4499, 0.6339], ["O", 0.7567, 0.2983, 0.4771], ["Nd", 0.7659, 0.0784, 0.5941], ["O", 0.9167, 0.6406, 0.8175], ["O", 0.9598, 0.7859, 0.9599], ["O", 0.0445, 0.2173, 0.9568], ["O", 0.0235, 0.8215, 0.563], ["O", 0.4312, 0.162, 0.791], ["O", 0.1229, 0.6368, 0.9843], ["Nd", 0.7205, 0.4539, 0.6248], ["O", 0.3112, 0.2879, 0.4669], ["O", 0.6558, 0.316, 0.7612], ["Nd", 0.6084, 0.4219, 0.8982], ["Nd", 0.0784, 0.0344, 0.8295], ["Nd", 0.2213, 0.7598, 0.7795], ["O", 0.8306, 0.8318, 0.7207], ["O", 0.9964, 0.9587, 0.4766], ["O", 0.5188, 0.9334, 0.8699], ["Ti", 0.9077, 0.5071, 0.8542], ["O", 0.6321, 0.6269, 0.4388], ["O", 0.4572, 0.4213, 0.8371], ["Nd", 0.9997, 0.2577, 0.6372], ["Nd", 0.0921, 0.0202, 0.5702], ["Nd", 0.4972, 0.9569, 0.7991], ["O", 0.0913, 0.7762, 0.7182], ["O", 0.625, 0.1304, 0.9811], ["O", 0.4543, 0.4937, 0.7475], ["Nd", 0.9335, 0.6074, 0.7271], ["Ti", 0.0549, 0.3172, 0.7418], ["Nd", 0.5731, 0.6096, 0.7998], ["O", 0.0946, 0.8717, 0.8849], ["O", 0.0682, 0.1806, 0.7058], ["O", 0.2548, 0.6445, 0.8591], ["O", 0.0189, 0.4569, 0.4733], ["O", 0.2183, 0.9666, 0.6822], ["O", 0.8848, 0.607, 0.5403], ["O", 0.1374, 0.1269, 0.442], ["O", 0.6085, 0.9432, 0.7356], ["Ti", 0.6015, 0.4374, 0.7273], ["Ti", 0.4429, 0.252, 0.8378], ["O", 0.2233, 0.3318, 0.753], ["O", 0.7827, 0.2269, 0.6422], ["Nd", 0.3975, 0.64, 0.6034], ["O", 0.9209, 0.4034, 0.7647], ["O", 0.4061, 0.8224, 0.6452], ["O", 0.6008, 0.3638, 0.6777], ["O", 0.2289, 0.7981, 0.4688], ["Ti", 0.2613, 0.35, 0.5905], ["Ti", 0.7618, 0.9434, 0.7585], ["O", 0.6487, 0.9755, 0.6442], ["Nd", 0.6464, 0.1529, 0.6947], ["Ti", 0.8449, 0.7936, 0.8274], ["Nd", 0.6988, 0.0396, 0.8838], ["Nd", 0.3759, 0.8388, 0.5183], ["O", 0.9697, 0.0243, 0.6312], ["O", 0.8914, 0.5983, 0.9005], ["O", 0.5368, 0.7355, 0.9533], ["O", 0.4908, 0.4835, 0.4771], ["O", 0.6846, 0.42, 0.5525], ["Nd", 0.4302, 0.0273, 0.6208], ["Ti", 0.26, 0.801, 0.6778], ["O", 0.2903, 0.247, 0.8652], ["O", 0.431, 0.7543, 0.8089], ["O", 0.1386, 0.4143, 0.558], ["O", 0.7784, 0.3976, 0.853], ["O", 0.439, 0.1313, 0.6844], ["Nd", 0.0001, 0.9661, 0.698], ["O", 0.0556, 0.4345, 0.6957], ["O", 0.3656, 0.872, 0.9824], ["O", 0.473, 0.9562, 0.4692], ["O", 0.5763, 0.2199, 0.8703], ["O", 0.2473, 0.4687, 0.9506], ["O", 0.1544, 0.5649, 0.769], ["O", 0.2471, 0.9755, 0.7844], ["O", 0.7977, 0.8407, 0.8794], ["Nd", 0.2539, 0.2589, 0.9354], ["O", 0.4644, 0.2949, 0.9545], ["O", 0.7966, 0.7563, 0.4711], ["O", 0.7751, 0.9648, 0.9543], ["O", 0.9175, 0.0888, 0.8771], ["O", 0.5883, 0.6156, 0.6351], ["Nd", 0.2835, 0.127, 0.7304], ["O", 0.874, 0.3714, 0.9851], ["Nd", 0.6617, 0.7733, 0.6742], ["Nd", 0.9982, 0.9957, 0.9339], ["Nd", 0.6737, 0.6153, 0.5172], ["O", 0.2974, 0.964, 0.5679], ["O", 0.5944, 0.6217, 0.8746], ["Nd", 0.9997, 0.7531, 0.498], ["O", 0.535, 0.7274, 0.5491], ["O", 0.9402, 0.1851, 0.5646], ["O", 0.2857, 0.6467, 0.541], ["O", 0.3846, 0.369, 0.5521], ["O", 0.2173, 0.0448, 0.9551], ["O", 0.0626, 0.4609, 0.8645], ["O", 0.9345, 0.9058, 0.7983], ["Nd", 0.5516, 0.278, 0.5183], ["Nd", 0.0975, 0.6645, 0.9056], ["O", 0.6143, 0.1373, 0.4445], ["Nd", 0.7505, 0.7244, 0.9362], ["Nd", 0.911, 0.3789, 0.5325], ["O", 0.7022, 0.5171, 0.957], ["O", 0.128, 0.6214, 0.4356], ["O", 0.6973, 0.5779, 0.735], ["O", 0.7063, 0.0391, 0.8107]]}, "definitions": "The barrier for holes is the channel's valence edge less the insulator's, and that for electrons is the insulator's conduction edge less the channel's. By our own rule, the glass's valence edge passes over one filled level for every 20 anions, which in oxides usually puts it 0.2 to 0.7 eV under the highest, and with nitrogen can put it further. Its conduction edge passes over up to as many empty levels that are spread over fewer than ten atoms.", "run_times": ["r²SCAN and HSE06 on the channel's crystal in our DFT code (8 atoms): 26 s on 16 vCPUs (Intel Xeon).", "melt, quench and vibrations of the glass with PET-MAD, 6 runs (91 atoms): 1,977 to 2,054 s each on 4 vCPUs (AMD EPYC).", "r²SCAN relaxation of the glass in our DFT code, 6 runs (91 atoms): 174 to 1,170 s each on 16 vCPUs (AMD EPYC, Intel Xeon).", "levels of the glass in our DFT code, once with HSE06 and twice with dielectric-dependent PBE0, 6 runs (91 atoms): 289 to 610 s each on 16 vCPUs (AMD EPYC, Intel Xeon).", "melt and quench of the insulator on the channel with PET-MAD, 10 runs (208 atoms): 510 to 1,373 s each on 16 vCPUs (AMD EPYC, Intel Xeon).", "r²SCAN relaxation of the stack in our DFT code, 10 runs (208 atoms): 212 to 313 s each on 16 vCPUs (AMD EPYC, Intel Xeon)."]}